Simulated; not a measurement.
{"formula": "BaSrS2", "space_group": "R-3m", "property": "relaxed structure and formation energy", "method": {"name": "r²SCAN+rVV10", "program": "dft", "known_error": "On compounds with a large volume per atom in our tests, it missed measured formation enthalpies by 0.06 eV per atom and volumes by 1.7% on average. Its competing phases and elements may have used any of our builds. Put on one zero, their energies agreed within 0.13 meV per atom in nine of ten, but about one magnetic run in fifty ended in another state."}, "notes": ["A learned potential took the relaxation's first steps, and DFT finished it. No distortion of lower symmetry was looked for, except any that an order of spins or orbitals brings, so the crystal may be unstable against one.", "The hull is built from a list of measured and predicted phases of these elements, in the same method. Most of those were relaxed by a learned potential and then loosely by DFT, which in a few left the potential's cell as it was.", "The formation energy is relative to bcc Ba, fcc Sr (ferromagnetic in r²SCAN+rVV10, unlike the real metal; the moments lower that metal by about 8 meV per Sr atom) and orthorhombic S₈.", "Our list of phases has no other structure of this formula, so none was compared.", "The gap in r²SCAN+rVV10 is typically 20 to 30% too narrow, by our tests."], "values": {"formation_energy_eV_per_atom": -2.456, "energy_above_hull_meV_per_atom": 13, "cohesive_energy_eV_per_atom": 5.04, "band_gap_eV": 2.59, "gap_is_direct": false, "least_direct_gap_eV": 2.88, "density_g_per_cm3": 4.02, "volume_Å3_per_atom": 29.85, "magnetic_order": "none", "dimensions_of_bonding": 3, "is_polar": false, "nearest_neighbours_Å": {"Sr–S": 3.04, "Ba–S": 3.16}, "neighbours": {"Ba": "6 S at 3.16 Å [BaS₆ octahedron]", "Sr": "6 S at 3.04 Å [SrS₆ octahedron]", "S": "3 Sr at 3.04 Å and 3 Ba at 3.16 Å"}, "lowest_mixture_of_other_formulas": [{"formula": "BaS", "space_group": "Fm-3m", "share_of_atoms": 0.5, "formation_energy_eV_per_atom": -2.448, "structure_is_from": "the Materials Project"}, {"formula": "SrS", "space_group": "Fm-3m", "share_of_atoms": 0.5, "formation_energy_eV_per_atom": -2.489, "structure_is_from": "the Materials Project"}], "energy_above_that_mixture_meV_per_atom": 13}, "structure": {"cell": {"a": 4.382, "c": 21.543}, "sites": [["Ba", "3a", 0, 0, 0], ["Sr", "3b", 0, 0, 0.5], ["S", "6c", 0, 0, 0.2453]], "relaxed_in": "r²SCAN+rVV10", "before_relaxation": {"source": "a calculated one from the Alexandria database", "space_group": "R-3m", "cell": {"a": 4.424, "c": 21.721}, "sites": [["Ba", "3a", 0, 0, 0], ["Sr", "3b", 0, 0, 0.5], ["S", "6c", 0, 0, 0.2452]]}}, "notes_on_the_results": {"notes": ["Through its 6 S, Ba shares edges with 6 Ba and 6 Sr, and corners with 6 Sr. Through its 6 S, Sr shares edges with 6 Ba and 6 Sr, and corners with 6 Ba.", "The relaxed crystal is itself among the listed phases, one from Alexandria.", "No moments survive from a start with parallel spins.", "The band gap is indirect, from Γ to the zone-boundary point k = (0, 0.5, 1). The least direct gap lies at the zone-boundary point k = (0, 0.5, 1). Here k is in the reciprocal axes of the conventional cell."]}, "run_times": {"relaxation_and_ground_state": ["The learned potential PET-MAD, first guess at the structure, which DFT may not use (4 atoms): 14 s on 4 vCPUs (AMD EPYC).", "r²SCAN+rVV10 single point, 2 runs (4 atoms): 6 s (392 k-points) and 7 s (108 k-points, spin-polarised) on 4 vCPUs (AMD EPYC).", "r²SCAN+rVV10 relaxation (4 atoms, 108 k-points, 5 steps): 8 s on 4 vCPUs (AMD EPYC).", "r²SCAN+rVV10 single point with band energies, 2 runs (4 atoms, 108 k-points): 7 s (bands at 68 k-points) and 7 s (bands at 8 k-points) on 4 vCPUs (AMD EPYC).", "Together these used 3.3 vCPU-minutes."]}}